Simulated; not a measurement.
{"formula": "CaCu2Zn2", "space_group": "I4/mmm", "property": "Bader charges", "method": {"name": "r²SCAN, with Bader's analysis of the density", "program": "our DFT code", "known_error": "In our tests on over 100 crystals, our DFT code's and VASP's mean charges of an element differed by 0.01 e in the median, and by about 0.3 e at most, in perchlorates, where our DFT code's match a calculation with all the electrons."}, "notes": ["Sites are numbered by element in the order of the structure's list, and are given only where an element's atoms differ by 0.05 e or more.", "A Bader charge is not an oxidation state: in a salt it's usually smaller, and in an alloy it also counts how the atoms share the space.", "Our own script averages the atoms' charges, and gives any maximum of the density on a bond between two like atoms of a non-metal or metalloid to those atoms.", "Electrons between the atoms, as in an electride, count as an atom's unless the density has a maximum there."], "values": {"mean_charges_e": {"Ca": 1.42, "Cu": -0.5, "Zn": -0.21}, "charges_of_unlike_sites_e": {"Cu1": -0.42, "Cu2": -0.58, "Zn1": -0.15, "Zn2": -0.26}, "mean_basin_volumes_Å3": {"Ca": 14.1, "Cu": 18.0, "Zn": 18.4}}, "structure": {"cell": {"a": 4.212, "c": 19.607}, "sites": [["Ca", "4e", 0, 0, 0.1289], ["Cu", "4d", 0, 0.5, 0.25], ["Cu", "4e", 0, 0, 0.4347], ["Zn", "4c", 0, 0.5, 0], ["Zn", "4e", 0, 0, 0.3122]], "relaxed_in": "r²SCAN", "starting_structure": "a calculated one from the Alexandria database"}, "ground_state": {"method": "r²SCAN", "program": "our DFT code", "energy_above_hull_meV_per_atom": 63, "magnetic_order": "none"}, "run_times": {"this_property": ["Our DFT code, r²SCAN single point with Bader charges (10 atoms, 576 k-points): 52 s on 4 vCPUs (Intel Xeon)."]}}